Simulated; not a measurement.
{"molecule": "Ru(allyl)Br(CO)2", "what": "How (allyl)bromodicarbonylruthenium ionises, takes up an electron and breaks into ions, in the gas", "formula": "C5H5BrO2Ru", "ligands": {"allyl": "allyl", "CO": "carbonyl"}, "about": "Each species is calculated as one molecule in vacuum, in its lowest form found. Molecules are chosen to fill series, and some have never been made.", "series": ["The ions of Ru(allyl)(CO)2X, in the gas", "The ions of Ru(allyl)Br(CO)ₙ, in the gas", "Ions by the loss of allyl from Ru(allyl)(CO)2X, in the gas", "Ions by the loss of allyl from Ru(allyl)Br(CO)ₙ, in the gas", "Ions by the loss of X from Ru(allyl)(CO)2X, in the gas", "Ions by the loss of Br from Ru(allyl)Br(CO)ₙ, in the gas", "Ions by the loss of CO from Ru(allyl)(CO)2X, in the gas", "Ions by the loss of CO from Ru(allyl)Br(CO)ₙ, in the gas"], "method": {"program": "PySCF 2.15.1, with density fitting. Our own code converges most of its orbitals, by direct minimisation, moves the atoms, and does some of its sums in a faster order.", "structures": "Relaxed in ωB97X-D3(BJ) and def2-TZVP (def2-SVP on C and H past 12 atoms), with core potentials beyond Kr, and with diffuse s and p functions for an anion. Differences of its forces gave the harmonic vibrations. Hirshfeld's charges and spins rest on spherical, spin-restricted Hartree–Fock atoms in their ground configurations, with fractional fillings.", "search": "A neutral's shapes, conformers and spins were searched with the learned potential OrbMol-v2, and then with DFT. Each ion was relaxed in its likely spins, first in def2-SVP, from the neutral's structure, from forms that the potential proposed and, with up to 8 atoms, from stretched and bent ones. It's the lowest form that any start reached, even if its bonds changed. Other isomers weren't searched for, and may lie lower.", "energies": "Differences of single points on those structures, with all electrons and scalar relativity (X2C), in x2c-TZVPPall with diffuse s, p and d functions (on H, x2c-TZVPall with a diffuse s). Each electronic state is the lowest found in ωB97X-D3(BJ), and the other methods start from it. Open shells are unrestricted, and so is a singlet where that was found to lower it. The main method is ωB97M-V, whose VV10 term is added after convergence, and B2GP-PLYP is a double hybrid. Each species has the spin that is lowest in ωB97M-V, unless all three other functionals put another lower. PBE0, and r²SCAN more so, tend to spread a hole or an extra electron too widely, which makes such ions too stable. An anion counts only if it holds its electron, in ωB97M-V and at its own structure, since the energy of one that doesn't depends on the basis.", "shared_terms": "Every method's value includes the same spin–orbit shift, from two-component X2C with Boettger's screening, in a split-valence basis, with 30% exact and 70% non-collinear Slater exchange, whose spin part is scaled where a transition metal's spin would otherwise change. In tests that scaling itself lowered a state by up to 0.14 eV (2% of an ionisation energy), and which states had it isn't recorded. The shift can also miss much of a degenerate level's lowering, which matters most in small radicals of heavy metals. Adiabatic values and thresholds are for 0 K, with the same unscaled zero-point energies. Vertical ones have none. An affinity is positive where the anion lies below the neutral.", "neutrals_whose_search_was_refined_in_PBE0-D3(BJ)_in_dft": ["allyl", "Ru(allyl)(CO)2", "CO"]}, "checks_against_measurements": ["On 24 measured vertical ionisation energies of transition metals' compounds (d⁰ and d¹⁰ halides and oxides, metallocenes and two carbonyls), ωB97M-V is off by a mean of 0.22 eV (2.3%), which passes the limit of 5% that was set beforehand, as do its trends. It had no case like this one, so this counts as unchecked.", "On 23 measured adiabatic ionisation energies of transition metals' compounds (small oxides, carbonyls, Cp compounds and three monofluorides), ωB97M-V is off by a mean of 0.22 eV (2.9%), which passes the limit of 5% that was set beforehand, as do its trends. It had no case like this one, so this counts as unchecked.", "On 36 measured adiabatic electron affinities of transition metals' compounds (mostly oxides and carbonyls, with only two halides), ωB97M-V is off by a mean of 0.20 eV (9.8%), which passes the limit of 12% that was set beforehand, as do its trends. It had no case like this one, so this counts as unchecked.", "On 14 measured vertical detachment energies (two thirds of them of metal halides' closed-shell anions), ωB97M-V is off by a mean of 0.13 eV (2.7%), but that is too few to judge. It gave no value for 1 more. Its mean signed error is -2.0%, and its largest is 0.22 eV. Its differences between related molecules are 17% off, and 5 of the 5 that are clearly not zero have the right sign. The other methods' mean errors are PBE0-D3(BJ) 11.1% on 14, r²SCAN-D4 15.0% on 14, B2GP-PLYP-D3(BJ) 5.4% on 14, CCSD(T) 1.2% on 14.", "On 16 measured thresholds of dissociative ionisation (of halomethanes, three hydrides and three carbonyls), ωB97M-V is off by a mean of 0.25 eV (2.1%), which passes the limit of 3% that was set beforehand, as do its trends. It had no case like this one, so this counts as unchecked.", "Vertical affinities and the other thresholds have no check of their own."], "check_of_the_search": "120 of these molecules, of up to 25 atoms, were drawn at random and calculated again from other starts, with twice the search. Of 63 main-group ones, 59 kept their ionisation energies and adiabatic affinity within 0.05 eV (about 0.5% of an ionisation energy), and in 1 a value changed by over 0.2 eV or only one search found the ion. Of 57 with a transition metal, 54 kept their ionisation energies and adiabatic affinity within 0.05 eV (about 0.5% of an ionisation energy), and in none a value changed by over 0.2 eV or only one search found the ion.", "check_in_a_second_code": "Psi4 1.11 repeated ωB97M-V's single points for 56 small molecules drawn at random, from its own first guess and with no search for the electronic state. Of 99 adiabatic ionisation energies and affinities, 88 agree within 0.02 eV (about 0.2% of an ionisation energy, or 1% of an affinity), and 9 differ by over 0.1 eV. In 8 of those Psi4's total energies are the higher, as they would be if it stopped in a higher state. The median difference is 0.3 meV. ", "ionisation": {"vertical_ionisation_energy": {"eV": {"ωB97M-V": 8.4, "PBE0-D3(BJ)": 8.3, "r²SCAN-D4": 8.25, "B2GP-PLYP-D3(BJ)": 8.32}, "agreement": "They agree on its sign, and span 0.15 eV (2% of ωB97M-V's).", "of_which_eV": {"spin–orbit": -0.03}}, "adiabatic_ionisation_energy": {"eV": {"ωB97M-V": 8.07, "PBE0-D3(BJ)": 8.05, "r²SCAN-D4": 8.06, "B2GP-PLYP-D3(BJ)": 8.17}, "agreement": "They agree on its sign, and span 0.12 eV (1% of ωB97M-V's).", "of_which_eV": {"zero-point": 0.0, "spin–orbit": -0.02}}, "the_ion's_relaxation_from_the_neutral's_structure_in_ωB97M-V_eV": -0.35, "the_orbital_that_is_emptied_in_ωB97M-V": {"percent_on": {"Br 4p": 57, "Ru 4d": 31, "C 2p": 8}, "rms_radius_Å": 1.9, "without_that_electron_it_is_a": "doublet"}}, "attachment": {"vertical_electron_affinity": {"eV": {"ωB97M-V": 1.39, "PBE0-D3(BJ)": 1.44, "r²SCAN-D4": 1.44, "B2GP-PLYP-D3(BJ)": 1.52}, "agreement": "They agree on its sign, and span 0.13 eV (9% of ωB97M-V's).", "of_which_eV": {"spin–orbit": 0.0}}, "adiabatic_electron_affinity": {"eV": {"ωB97M-V": 2.0, "PBE0-D3(BJ)": 2.02, "r²SCAN-D4": 2.08, "B2GP-PLYP-D3(BJ)": 2.09}, "agreement": "They agree on its sign, and span 0.09 eV (4% of ωB97M-V's).", "of_which_eV": {"zero-point": 0.04, "spin–orbit": 0.0}}, "anion's_vertical_detachment_energy": {"eV": {"ωB97M-V": 2.52, "PBE0-D3(BJ)": 2.53, "r²SCAN-D4": 2.5, "B2GP-PLYP-D3(BJ)": 2.52}, "agreement": "They agree on its sign, and span 0.03 eV (1% of ωB97M-V's).", "of_which_eV": {"spin–orbit": -0.01}}, "the_ion's_relaxation_from_the_neutral's_structure_in_ωB97M-V_eV": -0.56, "the_extra_electron's_orbital_in_the_relaxed_anion_in_ωB97M-V": {"percent_on": {"Ru 4d": 48, "C 2p": 27, "Br 4p": 7, "Ru 5s": 6, "C 2s": 5}, "rms_radius_Å": 1.9, "without_that_electron_it_is_a": "singlet"}}, "breaking": {"a_threshold_is": "The least energy that an electron has to bring, for two parts at rest in their lowest forms. An ion can appear later than that, since no barrier or rate of breaking is calculated, and attachment happens only at the molecule's resonances, which aren't calculated either. A negative threshold means that the step gives out energy. To break a bond into neutrals or an ion pair, an electron usually has to excite the molecule first, which can take several eV more than the energy given. Only the breaks that are listed were calculated, and another, such as one within a ligand or the loss of H2 or HX, may need less.", "breaks": [{"parts": [{"species": "RuBr(CO)2", "name": "bromodicarbonylruthenium", "spins": {"RuBr(CO)2": "doublet", "RuBr(CO)2⁺": "singlet", "RuBr(CO)2⁻": "singlet"}, "in_ωB97M-V_eV": {"adiabatic ionisation energy": 8.58, "adiabatic electron affinity": 2.56}}, {"species": "allyl", "name": "allyl radical", "spins": {"allyl": "doublet", "allyl⁺": "singlet", "allyl⁻": "singlet"}, "in_ωB97M-V_eV": {"adiabatic ionisation energy": 8.01, "adiabatic electron affinity": 0.49}}], "thresholds": [{"bond dissociation energy at 0 K": "Ru(allyl)Br(CO)2 → RuBr(CO)2 + allyl", "eV": {"ωB97M-V": 2.32, "PBE0-D3(BJ)": 2.23, "r²SCAN-D4": 2.2, "B2GP-PLYP-D3(BJ)": 2.55}, "agreement": "They agree on its sign, and span 0.35 eV (15% of ωB97M-V's).", "of_which_eV": {"zero-point": -0.16, "spin–orbit": 0.0}}, {"dissociative ionisation": "e⁻ + Ru(allyl)Br(CO)2 → RuBr(CO)2⁺ + allyl + 2 e⁻", "eV": {"ωB97M-V": 10.9, "PBE0-D3(BJ)": 10.93, "r²SCAN-D4": 10.93, "B2GP-PLYP-D3(BJ)": 11.26}, "agreement": "They agree on its sign, and span 0.36 eV (3% of ωB97M-V's).", "of_which_eV": {"zero-point": -0.14, "spin–orbit": 0.0}, "dissociation_energy_of_Ru(allyl)Br(CO)2⁺_into_these_in_ωB97M-V_eV": 2.83}, {"dissociative ionisation": "e⁻ + Ru(allyl)Br(CO)2 → RuBr(CO)2 + allyl⁺ + 2 e⁻", "eV": {"ωB97M-V": 10.33, "PBE0-D3(BJ)": 10.42, "r²SCAN-D4": 10.51, "B2GP-PLYP-D3(BJ)": 10.52}, "agreement": "They agree on its sign, and span 0.19 eV (2% of ωB97M-V's).", "of_which_eV": {"zero-point": -0.1, "spin–orbit": 0.0}, "dissociation_energy_of_Ru(allyl)Br(CO)2⁺_into_these_in_ωB97M-V_eV": 2.26}, {"dissociative attachment": "e⁻ + Ru(allyl)Br(CO)2 → RuBr(CO)2⁻ + allyl", "eV": {"ωB97M-V": -0.24, "PBE0-D3(BJ)": -0.41, "r²SCAN-D4": -0.53, "B2GP-PLYP-D3(BJ)": -0.61}, "agreement": "They agree on its sign, and span 0.37 eV (154% of ωB97M-V's).", "of_which_eV": {"zero-point": -0.16, "spin–orbit": 0.01}, "dissociation_energy_of_Ru(allyl)Br(CO)2⁻_into_these_in_ωB97M-V_eV": 1.76}, {"dissociative attachment": "e⁻ + Ru(allyl)Br(CO)2 → RuBr(CO)2 + allyl⁻", "eV": {"ωB97M-V": 1.84, "PBE0-D3(BJ)": 1.83, "r²SCAN-D4": 1.86, "B2GP-PLYP-D3(BJ)": 2.08}, "agreement": "They agree on its sign, and span 0.25 eV (14% of ωB97M-V's).", "of_which_eV": {"zero-point": -0.24, "spin–orbit": 0.0}, "dissociation_energy_of_Ru(allyl)Br(CO)2⁻_into_these_in_ωB97M-V_eV": 3.84}, {"ion pair": "e⁻ + Ru(allyl)Br(CO)2 → RuBr(CO)2⁻ + allyl⁺ + e⁻", "eV": {"ωB97M-V": 7.77, "PBE0-D3(BJ)": 7.78, "r²SCAN-D4": 7.78, "B2GP-PLYP-D3(BJ)": 7.36}, "agreement": "They agree on its sign, and span 0.42 eV (5% of ωB97M-V's).", "of_which_eV": {"zero-point": -0.1, "spin–orbit": 0.01}}]}, {"parts": [{"species": "Ru(allyl)(CO)2", "name": "(allyl)dicarbonylruthenium", "spins": {"Ru(allyl)(CO)2": "doublet", "Ru(allyl)(CO)2⁺": "singlet", "Ru(allyl)(CO)2⁻": "singlet"}, "in_ωB97M-V_eV": {"adiabatic ionisation energy": 7.23, "adiabatic electron affinity": 1.54}}, {"species": "Br", "name": "bromine atom", "spins": {"Br": "doublet", "Br⁺": "triplet", "Br⁻": "singlet"}, "in_ωB97M-V_eV": {"adiabatic ionisation energy": 11.71, "adiabatic electron affinity": 3.23}}], "thresholds": [{"bond dissociation energy at 0 K": "Ru(allyl)Br(CO)2 → Ru(allyl)(CO)2 + Br", "eV": {"ωB97M-V": 2.52, "PBE0-D3(BJ)": 2.6, "r²SCAN-D4": 2.77, "B2GP-PLYP-D3(BJ)": 2.69}, "agreement": "They agree on its sign, and span 0.25 eV (10% of ωB97M-V's).", "of_which_eV": {"zero-point": -0.06, "spin–orbit": -0.15}}, {"dissociative ionisation": "e⁻ + Ru(allyl)Br(CO)2 → Ru(allyl)(CO)2⁺ + Br + 2 e⁻", "eV": {"ωB97M-V": 9.75, "PBE0-D3(BJ)": 9.91, "r²SCAN-D4": 10.1, "B2GP-PLYP-D3(BJ)": 9.95}, "agreement": "They agree on its sign, and span 0.35 eV (4% of ωB97M-V's).", "of_which_eV": {"zero-point": -0.02, "spin–orbit": -0.15}, "dissociation_energy_of_Ru(allyl)Br(CO)2⁺_into_these_in_ωB97M-V_eV": 1.68}, {"dissociative ionisation": "e⁻ + Ru(allyl)Br(CO)2 → Ru(allyl)(CO)2 + Br⁺ + 2 e⁻", "eV": {"ωB97M-V": 14.23, "PBE0-D3(BJ)": 14.35, "r²SCAN-D4": 14.58, "B2GP-PLYP-D3(BJ)": 14.36}, "agreement": "They agree on its sign, and span 0.35 eV (2% of ωB97M-V's).", "of_which_eV": {"zero-point": -0.06, "spin–orbit": -0.2}, "dissociation_energy_of_Ru(allyl)Br(CO)2⁺_into_these_in_ωB97M-V_eV": 6.16}, {"dissociative attachment": "e⁻ + Ru(allyl)Br(CO)2 → Ru(allyl)(CO)2⁻ + Br", "eV": {"ωB97M-V": 0.98, "PBE0-D3(BJ)": 0.94, "r²SCAN-D4": 0.94, "B2GP-PLYP-D3(BJ)": 0.5}, "agreement": "They agree on its sign, and span 0.48 eV (49% of ωB97M-V's).", "of_which_eV": {"zero-point": -0.11, "spin–orbit": -0.14}, "dissociation_energy_of_Ru(allyl)Br(CO)2⁻_into_these_in_ωB97M-V_eV": 2.98}, {"dissociative attachment": "e⁻ + Ru(allyl)Br(CO)2 → Ru(allyl)(CO)2 + Br⁻", "eV": {"ωB97M-V": -0.71, "PBE0-D3(BJ)": -0.66, "r²SCAN-D4": -0.56, "B2GP-PLYP-D3(BJ)": -0.54}, "agreement": "They agree on its sign, and span 0.17 eV (24% of ωB97M-V's).", "of_which_eV": {"zero-point": -0.06, "spin–orbit": 0.0}, "dissociation_energy_of_Ru(allyl)Br(CO)2⁻_into_these_in_ωB97M-V_eV": 1.29}, {"ion pair": "e⁻ + Ru(allyl)Br(CO)2 → Ru(allyl)(CO)2⁺ + Br⁻ + e⁻", "eV": {"ωB97M-V": 6.52, "PBE0-D3(BJ)": 6.65, "r²SCAN-D4": 6.77, "B2GP-PLYP-D3(BJ)": 6.72}, "agreement": "They agree on its sign, and span 0.25 eV (4% of ωB97M-V's).", "of_which_eV": {"zero-point": -0.02, "spin–orbit": 0.01}}]}, {"parts": [{"species": "Ru(allyl)Br(CO)", "name": "(allyl)bromo(carbonyl)ruthenium", "spins": {"Ru(allyl)Br(CO)": "singlet", "Ru(allyl)Br(CO)⁺": "doublet", "Ru(allyl)Br(CO)⁻": "doublet"}, "in_ωB97M-V_eV": {"adiabatic ionisation energy": 8.13, "adiabatic electron affinity": 1.82}}, {"species": "CO", "name": "carbon monoxide", "spins": {"CO": "singlet", "CO⁺": "doublet"}, "in_ωB97M-V_eV": {"adiabatic ionisation energy": 14.21}, "notes": ["No form of CO⁻ was found that holds its electron and lies less than 1 eV above CO, in ωB97X-D3(BJ) and without zero-point energy."]}], "thresholds": [{"bond dissociation energy at 0 K": "Ru(allyl)Br(CO)2 → Ru(allyl)Br(CO) + CO", "eV": {"ωB97M-V": 1.13, "PBE0-D3(BJ)": 1.31, "r²SCAN-D4": 1.41, "B2GP-PLYP-D3(BJ)": 1.21}, "agreement": "They agree on its sign, and span 0.28 eV (25% of ωB97M-V's).", "of_which_eV": {"zero-point": -0.09, "spin–orbit": 0.0}}, {"dissociative ionisation": "e⁻ + Ru(allyl)Br(CO)2 → Ru(allyl)Br(CO)⁺ + CO + 2 e⁻", "eV": {"ωB97M-V": 9.26, "PBE0-D3(BJ)": 9.43, "r²SCAN-D4": 9.54, "B2GP-PLYP-D3(BJ)": 9.55}, "agreement": "They agree on its sign, and span 0.29 eV (3% of ωB97M-V's).", "of_which_eV": {"zero-point": -0.08, "spin–orbit": -0.01}, "dissociation_energy_of_Ru(allyl)Br(CO)2⁺_into_these_in_ωB97M-V_eV": 1.19}, {"dissociative ionisation": "e⁻ + Ru(allyl)Br(CO)2 → Ru(allyl)Br(CO) + CO⁺ + 2 e⁻", "eV": {"ωB97M-V": 15.35, "PBE0-D3(BJ)": 15.29, "r²SCAN-D4": 15.25, "B2GP-PLYP-D3(BJ)": 15.24}, "agreement": "They agree on its sign, and span 0.11 eV (1% of ωB97M-V's).", "of_which_eV": {"zero-point": -0.08, "spin–orbit": 0.0}, "dissociation_energy_of_Ru(allyl)Br(CO)2⁺_into_these_in_ωB97M-V_eV": 7.28}, {"dissociative attachment": "e⁻ + Ru(allyl)Br(CO)2 → Ru(allyl)Br(CO)⁻ + CO", "eV": {"ωB97M-V": -0.69, "PBE0-D3(BJ)": -0.44, "r²SCAN-D4": -0.28, "B2GP-PLYP-D3(BJ)": -0.47}, "agreement": "They agree on its sign, and span 0.41 eV (59% of ωB97M-V's).", "of_which_eV": {"zero-point": -0.16, "spin–orbit": -0.01}, "dissociation_energy_of_Ru(allyl)Br(CO)2⁻_into_these_in_ωB97M-V_eV": 1.31}, {"ion pair": "e⁻ + Ru(allyl)Br(CO)2 → Ru(allyl)Br(CO)⁻ + CO⁺ + e⁻", "eV": {"ωB97M-V": 13.52, "PBE0-D3(BJ)": 13.53, "r²SCAN-D4": 13.56, "B2GP-PLYP-D3(BJ)": 13.56}, "agreement": "They agree on its sign, and span 0.04 eV (0% of ωB97M-V's).", "of_which_eV": {"zero-point": -0.16, "spin–orbit": -0.01}}]}], "notes": ["In ωB97M-V the lowest dissociative ionisation here is e⁻ + Ru(allyl)Br(CO)2 → Ru(allyl)Br(CO)⁺ + CO + 2 e⁻, at 9.26 eV. It's the lowest in the other methods too.", "In ωB97M-V the lowest dissociative attachment here is e⁻ + Ru(allyl)Br(CO)2 → Ru(allyl)(CO)2 + Br⁻, at -0.71 eV. Another is lower in B2GP-PLYP-D3(BJ)."]}, "structures": [{"species": "Ru(allyl)Br(CO)2", "spin": "singlet", "spins_relaxed": ["singlet", "triplet", "quintet"], "starts_relaxed": {"by the learned potential": 38, "by DFT": 9}, "in_ωB97X-D3(BJ)": {"parts": [{"part": "Ru", "count": 1, "Hirshfeld_charge_e": 0.37}, {"part": "allyl", "count": 1, "distances_Å": {"Ru–C": [2.157, 2.187, 2.199]}, "Hirshfeld_charge_e": -0.02}, {"part": "Br", "count": 1, "distances_Å": {"Ru–Br": 2.46}, "Hirshfeld_charge_e": -0.34}, {"part": "CO", "count": 1, "distances_Å": {"Ru–C": 1.922}, "Hirshfeld_charge_e": 0.01}, {"part": "CO", "count": 1, "distances_Å": {"Ru–C": 1.803}, "Hirshfeld_charge_e": -0.02}], "angles_degrees": {"Br–Ru–C": [93, 103], "Br–Ru–allyl": [126], "C–Ru–C": [89], "C–Ru–allyl": [99, 136]}, "zero_point_energy_eV": 2.449, "atoms_Å": "Ru 0.000 0.000 0.000; C -0.651 -0.138 -2.096; C 0.668 -0.616 -1.989; C 0.982 -1.621 -1.029; H -0.873 0.752 -2.687; H -1.494 -0.826 -1.949; H 1.483 -0.025 -2.422; H 2.029 -1.889 -0.863; H 0.272 -2.447 -0.880; Br -2.004 1.280 0.631; C 0.440 -0.408 1.826; O 0.707 -0.676 2.898; C 1.298 1.251 0.001; O 2.095 2.076 -0.015"}}, {"species": "Ru(allyl)Br(CO)2⁺", "spin": "doublet", "⟨S²⟩_in_ωB97M-V": 0.76, "spins_relaxed": ["doublet", "quartet"], "starts_relaxed": {"by the learned potential": 34, "by DFT": 4}, "in_ωB97X-D3(BJ)": {"parts": [{"part": "Ru", "count": 1, "Hirshfeld_charge_e": 0.46, "Hirshfeld_spin": 0.48}, {"part": "allyl", "count": 1, "distances_Å": {"Ru–C": [2.203, 2.21, 2.224]}, "Hirshfeld_charge_e": 0.27, "Hirshfeld_spin": 0.1}, {"part": "Br", "count": 1, "distances_Å": {"Ru–Br": 2.34}, "Hirshfeld_charge_e": -0.02, "Hirshfeld_spin": 0.38}, {"part": "CO", "count": 1, "distances_Å": {"Ru–C": 2.005}, "Hirshfeld_charge_e": 0.17, "Hirshfeld_spin": 0.05}, {"part": "CO", "count": 1, "distances_Å": {"Ru–C": 1.835}, "Hirshfeld_charge_e": 0.11, "Hirshfeld_spin": -0.01}], "angles_degrees": {"Br–Ru–C": [95, 105], "Br–Ru–allyl": [133], "C–Ru–C": [91], "C–Ru–allyl": [99, 120]}, "zero_point_energy_eV": 2.45, "atoms_Å": "Ru 0.000 0.000 0.000; C -0.124 -0.408 -2.161; C 1.152 -0.823 -1.715; C 1.226 -1.726 -0.635; H -0.219 0.414 -2.875; H -0.965 -1.115 -2.136; H 2.043 -0.263 -2.019; H 2.195 -1.944 -0.178; H 0.470 -2.520 -0.544; Br -1.923 1.309 0.251; C 0.548 -0.468 1.871; O 0.875 -0.740 2.912; C 1.149 1.430 -0.012; O 1.838 2.329 -0.032"}}, {"species": "Ru(allyl)Br(CO)2⁻", "spin": "doublet", "⟨S²⟩_in_ωB97M-V": 0.75, "starts_relaxed": {"by the learned potential": 30, "by DFT": 3}, "in_ωB97X-D3(BJ)": {"parts": [{"part": "Ru", "count": 1, "Hirshfeld_charge_e": 0.23, "Hirshfeld_spin": 0.71}, {"part": "allyl", "count": 1, "distances_Å": {"Ru–C": [2.193, 2.228, 2.26]}, "Hirshfeld_charge_e": -0.35, "Hirshfeld_spin": 0.1}, {"part": "Br", "count": 1, "distances_Å": {"Ru–Br": 2.6}, "Hirshfeld_charge_e": -0.47, "Hirshfeld_spin": 0.06}, {"part": "CO", "count": 1, "distances_Å": {"Ru–C": 1.88}, "Hirshfeld_charge_e": -0.19, "Hirshfeld_spin": 0.03}, {"part": "CO", "count": 1, "distances_Å": {"Ru–C": 1.847}, "Hirshfeld_charge_e": -0.24, "Hirshfeld_spin": 0.1}], "angles_degrees": {"Br–Ru–C": [91, 152], "Br–Ru–allyl": [97], "C–Ru–C": [92], "C–Ru–allyl": [101, 133]}, "zero_point_energy_eV": 2.405, "atoms_Å": "Ru 0.000 0.000 0.000; C -0.570 -0.027 -2.153; C 0.540 -0.892 -1.929; C 0.479 -1.963 -1.013; H -0.417 0.840 -2.804; H -1.587 -0.429 -2.131; H 1.527 -0.585 -2.296; H 1.394 -2.514 -0.780; H -0.465 -2.492 -0.848; Br -2.436 -0.707 0.571; C 0.544 -0.397 1.755; O 0.913 -0.681 2.812; C 1.328 1.267 -0.208; O 2.203 2.020 -0.359"}}], "run_times": ["search over shapes, conformers and spins, with the learned potential OrbMol-v2, 3 runs (6 to 14 atoms): 19 to 84 s each on 4 vCPUs (AMD EPYC).", "ωB97X-D3(BJ) relaxations of a neutral species, with its vibrations, and its single points in four functionals and with spin–orbit coupling, and its ions at that structure, its Hartree–Fock orbitals and its dipole in small fields, in PySCF, 4 runs (6 to 14 atoms): 1,115 to 2,687 s each on 8 vCPUs (AMD EPYC, Intel Xeon).", "search over the ions' shapes, conformers and spins, with the learned potential OrbMol-v2, 5 runs (6 to 14 atoms): 33 to 114 s each on 4 vCPUs (AMD EPYC, Intel Xeon).", "ωB97X-D3(BJ) relaxations of a cation, with its vibrations, and its single points in four functionals and with spin–orbit coupling, in PySCF, 4 runs (6 to 14 atoms): 814 to 2,869 s each on 8 vCPUs (AMD EPYC, Intel Xeon).", "ωB97X-D3(BJ) relaxations of an anion, with its vibrations, and its single points in four functionals and with spin–orbit coupling, in PySCF, 4 runs (6 to 14 atoms): 954 to 3,489 s each on 8 vCPUs (AMD EPYC).", "ωB97X-D3(BJ) relaxations of a neutral species, with its vibrations, and its single points in four functionals and with spin–orbit coupling, and its ions at that structure, its Hartree–Fock orbitals and its dipole in small fields, in PySCF, 3 runs (1 to 8 atoms): 18 to 275 s each on 4 vCPUs (AMD EPYC).", "ωB97X-D3(BJ) relaxations of a cation, with its vibrations, and its single points in four functionals and with spin–orbit coupling, in PySCF, 3 runs (1 to 8 atoms): 17 to 130 s each on 4 vCPUs (AMD EPYC).", "ωB97X-D3(BJ) relaxations of an anion, with its vibrations, and its single points in four functionals and with spin–orbit coupling, in PySCF, 2 runs (1 to 8 atoms): 22 to 205 s each on 4 vCPUs (AMD EPYC).", "ωB97X-D3(BJ) relaxations of an anion, in PySCF (2 atoms): 14 s on 4 vCPUs (AMD EPYC)."]}